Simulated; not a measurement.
{"formula": "Tl4GeSiSe6", "space_group": "P1", "property": "orbital make-up of the electronic states", "method": {"name": "r²SCAN+rVV10, with Löwdin's projections of the states", "program": "our DFT code", "known_error": "In our tests on 61 crystals, our DFT code and VASP agreed within 0.05 eV on a centre and 1 point on a share nine times in ten, but another choice of orbitals often changes a share by 10 to 60% of itself, and typically moves a centre by 0.1 eV, or by 0.3 for an early metal's d and 0.7 for a metal's p."}, "notes": ["Our DFT code projects the states on free atoms' orbitals, made orthogonal by Löwdin's method, and our own script averages over energy, so counts and shares are approximate.", "A shell's centre is the mean energy of the middle 80% of its filled states, over all its element's atoms, and its marks are the means around their 10% and 90% points. Its count includes its share of the bonds, so a formally empty shell has one too.", "Energies are from the valence-band top, and states are counted down to −17 eV. A shell may have gaps between its marks, so its centre is a mean and needn't be a level. Weight in a distant band can pull a mark far out, and the centre too.", "The shares of the highest filled and the lowest empty state are means over any states that are degenerate with them. Those within 0.3 eV can differ, since a flatter band nearby can outweigh that state.", "The rest of the states lies in shells that aren't named, such as most elements' outer s, or in no orbital, as between the atoms.", "These states are calculated without spin–orbit coupling, which would split Se 4p and Tl 6p.", "The remaining notes are on the crystal's structure and ground state.", "The gap in r²SCAN+rVV10 is typically 20 to 30% too narrow, by our tests."], "structure": {"cell": {"a": 6.885, "b": 6.84, "c": 8.713, "alpha": 91.09, "beta": 68.76, "gamma": 66.8}, "sites": [["Tl", "1a", 0, 0, 0], ["Tl", "1a", 0.1368, 0.2649, 0.4369], ["Tl", "1a", 0.6326, 0.6215, 0.2258], ["Tl", "1a", 0.7756, 0.8828, 0.6642], ["Ge", "1a", 0.4544, 0.4885, 0.6471], ["Si", "1a", 0.3177, 0.3938, 0.0164], ["Se", "1a", 0.1142, 0.4689, 0.8451], ["Se", "1a", 0.1291, 0.6552, 0.2442], ["Se", "1a", 0.3674, 0.8394, 0.6001], ["Se", "1a", 0.3998, 0.0559, 0.0654], ["Se", "1a", 0.6528, 0.4087, 0.8332], ["Se", "1a", 0.6538, 0.2158, 0.413]], "relaxed_in": "r²SCAN+rVV10", "starting_structure": "a calculated one from the Open Quantum Materials Database"}, "values": {"filled_shells": {"Tl 6s": {"electrons_per_atom": 1.9, "centre_eV": -4.43, "lower_mark_eV": -5.8, "upper_mark_eV": -0.9}, "Tl 6p": {"electrons_per_atom": 1.0, "centre_eV": null, "lower_mark_eV": null, "upper_mark_eV": -0.8}, "Ge 4s": {"electrons_per_atom": 1.3, "centre_eV": -9.58, "lower_mark_eV": -14.6, "upper_mark_eV": -6.5}, "Ge 4p": {"electrons_per_atom": 2.3, "centre_eV": null, "lower_mark_eV": null, "upper_mark_eV": -2.4}, "Si 3p": {"electrons_per_atom": 2.3, "centre_eV": null, "lower_mark_eV": null, "upper_mark_eV": -2.5}, "Se 4p": {"electrons_per_atom": 4.4, "centre_eV": -2.29, "lower_mark_eV": -5.8, "upper_mark_eV": -0.6}}, "shares_within_0.3_eV_of_the_valence_band_top_percent": {"Se 4p": 72, "Tl 6s": 20, "Tl 6p": 5, "Si 3p": 1, "the rest": 2}, "shares_within_0.3_eV_of_the_conduction_band_bottom_percent": {"Se 4p": 34, "Tl 6p": 30, "Ge 4s": 19, "Tl 6s": 3, "Si 3p": 3, "Ge 4p": 2, "the rest": 9}, "shares_of_the_highest_filled_state_percent": {"Se 4p": 71, "Tl 6s": 23, "Tl 6p": 4, "the rest": 2}, "shares_of_the_lowest_empty_state_percent": {"Tl 6p": 34, "Se 4p": 31, "Ge 4s": 15, "Si 3p": 3, "Ge 4p": 2, "Tl 6s": 2, "the rest": 12}}, "ground_state": {"method": "r²SCAN+rVV10", "program": "our DFT code", "energy_above_hull_meV_per_atom": 0, "magnetic_order": "none"}, "notes_on_the_results": {"notes": ["Part of Tl 6p lies far down, among the s bands, which pull its lower mark down to −13.1 eV, and can pull its centre too, which comes out at −3.73 eV, so neither is given as a value.", "Part of Ge 4p lies far down, among the s bands, which pull its lower mark down to −12.9 eV, and can pull its centre too, which comes out at −5.69 eV, so neither is given as a value.", "Part of Si 3p lies far down, among the s bands, which pull its lower mark down to −13.0 eV, and can pull its centre too, which comes out at −6.06 eV, so neither is given as a value."]}, "run_times": {"this_property": ["Our DFT code, r²SCAN+rVV10 single point with density of states (12 atoms, 80 k-points, 630-point k-mesh for the density of states): 3.5 min on 16 vCPUs (Intel Xeon)."]}}